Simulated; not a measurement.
{"formula": "Pb3SnTe4", "space_group": "Pm-3m", "property": "barrier to an ion's migration", "of": {"ion": "Te", "charge": -2, "mechanism": "vacancy", "path": "the easiest"}, "method": {"name": "r²SCAN+rVV10 in a supercell, on paths from nudged elastic bands in the learned potential PET-MAD", "program": "The DFT code, with UPET 0.3.1 and ASE 3.30 for the paths", "known_error": "For doubly charged ions in crystals without moments we have compared only four barriers with measurements, which plain r²SCAN missed by 0.1 to 0.3 eV, three of them too low."}, "notes": ["The barrier is the least energy, above the lowest form of one isolated vacancy, at which the hops that were found join into an endless path. The energy to make the vacancy, its binding to other defects, and zero-point motion are left out.", "The potential's own values come from structures that the learned potential PET-MAD relaxed and DFT didn't. The potential was trained on r²SCAN, and has no notion of charge.", "An element's sites are numbered in the order in which the structure lists them.", "Fixed settings of the search for hops, unless a run says otherwise: BFGS relaxes the defect's forms to 0.015 eV/Å or for 150 steps, whichever comes first. A band starts with 5 to 9 images between its ends, and has springs of 1 eV/Å² and the improved tangent. FIRE moves it to 0.3 eV/Å or for 25 steps, and then, with its top image climbing and looser limits for the others, to 0.04 eV/Å or for 80 steps. A band that passes a resting place is split there. A top image that hasn't settled is then moved on its own, by BFGS. A hop is given up if its ends relax to other places, if over 0.12 eV/Å is left on its top image, or if an atom jumps over 2.2 Å between images. In a larger cell BFGS relaxes each form and saddle to 0.01 eV/Å or for 110 steps, with a saddle kept from moving along its band. Any band still running 120 minutes into the search is stopped, and so is any relaxation at 180 minutes.", "Fixed settings of DFT's correction of a hop: it takes up to 10 quasi-Newton steps, which start from the potential's force constants and move no atom over 0.2 Å. They end once the next is predicted to change the energy by under 0.02 eV, or 0.06 after the last that is allowed, and that change is added. A saddle whose first forces reach 0.15 eV/Å (rms) is also tested by a step off it, if any step is left.", "The values leave out spin–orbit coupling.", "The remaining notes are on the crystal's structure and ground state.", "Without spin–orbit coupling, the gap in r²SCAN+rVV10 of a compound of Pb, Bi or Po can be far wider than the real one, as it is in PbTe and Bi₂Te₃.", "With spin–orbit coupling a gap in r²SCAN+rVV10 is usually too narrow, so it needn't be nearer the real one than the gap without."], "caution": "Some of these results are doubtful; see the notes after them.", "structure": {"cell": {"a": 6.454}, "sites": [["Pb", "3c", 0, 0.5, 0.5], ["Sn", "1a", 0, 0, 0], ["Te", "1b", 0.5, 0.5, 0.5], ["Te", "3d", 0.5, 0, 0]], "relaxed_in": "r²SCAN+rVV10", "starting_structure": "an ordered model of a disordered alloy, made by putting other elements into a structure from the Materials Project or the Crystallography Open Database and relaxing it with the learned potential PET-OMat"}, "values": {"barrier_eV": 1.08, "path_crosses_the_crystal": "in all three directions", "hops_calculated_in_DFT": [{"between": "Te2 and Te2", "length_Å": 4.56, "direction": "along ⟨110⟩", "saddle_above_the_lowest_form_eV": 1.08}, {"between": "Te1 and Te2", "length_Å": 4.56, "direction": "along ⟨110⟩", "saddle_above_the_lowest_form_eV": 1.42}], "energy_above_the_lowest_form_eV": {"Te1": 0.0, "Te2": 0.12}, "neighbours_of_the_moving_ion": {"at_the_limiting_saddle": "1 Sn at 2.94 Å and 3 Pb at 3.08 to 3.25 Å", "nearest_other_atom_there": "Te at 3.90 Å", "nearest_Sn_there_had_they_not_moved": "2.19 Å", "nearest_Sn_when_it_is_on_its_lattice_site": "2 at 3.23 Å"}, "by_the_learned_potential_alone": {"barrier_without_size_correction_eV": 1.28, "energies_along_the_limiting_hop_without_size_correction_eV": [0.01, 0.18, 0.41, 0.71, 1.13, 1.28, 1.16, 0.75, 0.44, 0.17, 0.01], "limiting_hop_bows_by_Å": 0.3}}, "ground_state": {"method": "r²SCAN+rVV10", "program": "dft", "energy_above_hull_meV_per_atom": 5, "magnetic_order": "none"}, "notes_on_the_results": {"notes": ["The supercell has 64 atoms and repeats every 12.9 Å, with the crystal's lattice held. The vacancy is made by removing Te²⁻, against a uniform background charge, so no polaron goes with it. The crystal's gap is too narrow to tell whether the vacancy keeps that charge, or passes some of it to the bands.", "In PET-MAD the perfect supercell is slightly unstable: relaxed from small random shifts, its atoms end up to 0.11 Å from their sites, and its energy falls by 0.7 meV per atom, or 0.04 eV in all. The hops are those of the distorted supercell, with one of each kind standing for the rest.", "As the potential relaxes it in this supercell, without DFT, the vacancy is lowest at Te2. It is 0.08 eV higher at Te1.", "The barrier isn't corrected for the strain between the defect and its periodic copies, which is often worth 0.1 eV. The potential's correction, from a cell of 256 atoms (22.4 Å), wasn't applied, since the potential is too far from r²SCAN+rVV10 here. By a sum over point charges, the charge's interaction with its copies makes the barrier too high by about 0.5 eV divided by the static permittivity, which wasn't calculated.", "On the potential's vacancy and saddle, r²SCAN+rVV10 found forces of 0.11 eV/Å (rms). Relaxing them in r²SCAN+rVV10 moved atoms by up to 0.68 Å. That took 8 steps for the vacancy and 1 step for the saddle.", "To the potential this lattice is squeezed, with a mean pressure of 1.0 GPa, which can shift its own values.", "In the supercell the potential has 1.28 eV for the saddle that limits its own easiest path, and on the same structures, with no atom moved, a second potential, PET-OMat, has 1.07 eV.", "The search follows a limited number of forms and hops, and can miss a lower path. Of 5 candidate hops, 3 were followed to a saddle."]}, "run_times": {"this_property": ["The learned potential PET-MAD, relaxations and nudged elastic bands for a vacancy's hops (63 atoms, at least 3 paths, minima and saddles relaxed again with 255 atoms): 4.5 min on 16 vCPUs (Intel Xeon).", "The learned potential PET-MAD, finite-difference Hessian to precondition DFT's steps, 4 runs (63 atoms): 34 to 57 s each on 4 vCPUs (AMD EPYC), summing to 3.4 min.", "r²SCAN+rVV10 single point, 20 runs (63 atoms, 4 k-points, charged cell): 17 to 35 s each on 16 vCPUs, summing to 8.3 min.", "Together these used 3.7 vCPU-hours."]}}